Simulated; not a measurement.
{"formula": "C24H22CuN4O4", "space_group": "P-1", "property": "effective masses", "method": {"name": "r²SCAN+rVV10 without spin–orbit coupling or phonons, as the bare bands' conductivity masses, averaged over each edge's carriers at 300 K", "program": "The DFT code and BoltzTraP2 26.3.1"}, "notes": ["A carrier's mass is the harmonic mean over directions.", "The distance to the next band is the least at one k-point, among the states within 0.1 eV of the edge.", "A density-of-states mass is that of one band with both spins which would hold as many carriers.", "The moments are held in their order, which a real crystal may have lost at 300 K. Another order, even of nearly the same energy, can halve or double a heavy mass.", "Values are capped at 50 mₑ. A heavier mass is only rough, and the interpolation's noise can make it far too light.", "Coordinates of k are in the reciprocal axes of the conventional cell.", "The remaining notes are on the crystal's structure and ground state.", "r²SCAN binds monovalent Cu in oxides too weakly against divalent Cu and the metal, by about 0.1 eV for each Cu atom in our test against measurement. So it makes Cu₂O unstable against CuO and Cu, though the real one is stable.", "Without a U, the gap in r²SCAN+rVV10 of a compound with moments on an open d shell can be several times too narrow.", "r²SCAN+rVV10 can choose the wrong magnetic order, or give one to a crystal that really has none."], "caution": "Some of these results are doubtful; see the notes after them.", "structure": {"cell": {"a": 6.41, "b": 7.034, "c": 11.36, "alpha": 92.41, "beta": 98.16, "gamma": 95.72}, "sites": [["N", "2i", 0.2556, 0.6735, 0.9454], ["N", "2i", 0.4012, 0.7471, 0.8747], ["H", "2i", 0.0089, 0.701, 0.767], ["H", "2i", 0.1093, 0.3037, 0.4504], ["H", "2i", 0.0867, 0.5394, 0.1127], ["H", "2i", 0.1549, 0.7505, 0.4109], ["H", "2i", 0.1882, 0.1224, 0.6567], ["H", "2i", 0.2135, 0.7321, 0.2104], ["H", "2i", 0.2422, 0.3694, 0.702], ["H", "2i", 0.3295, 0.5144, 0.2052], ["H", "2i", 0.3447, 0.1914, 0.2915], ["H", "2i", 0.4542, 0.2271, 0.702], ["H", "2i", 0.4625, 0.1935, 0.5071], ["Cu", "1a", 0, 0, 0], ["C", "2i", 0.0584, 0.7211, 0.584], ["C", "2i", 0.1229, 0.7211, 0.7058], ["C", "2i", 0.2062, 0.751, 0.5061], ["C", "2i", 0.2405, 0.6129, 0.1515], ["C", "2i", 0.2669, 0.1805, 0.8431], ["C", "2i", 0.2911, 0.2266, 0.718], ["C", "2i", 0.3389, 0.7511, 0.7512], ["C", "2i", 0.3558, 0.6845, 0.0551], ["C", "2i", 0.4066, 0.1915, 0.0585], ["C", "2i", 0.4203, 0.7812, 0.552], ["C", "2i", 0.4304, 0.2302, 0.9389], ["C", "2i", 0.4886, 0.782, 0.6737], ["O", "2i", 0.0898, 0.0942, 0.8569], ["O", "2i", 0.2489, 0.1149, 0.1019]], "relaxed_in": "r²SCAN+rVV10", "starting_structure": "a measured one from the Crystallography Open Database"}, "values": {"electron_mass_mₑ": "over 50", "electron_masses_by_direction_mₑ": {"at 16° from the normal to the bc plane": "over 50", "at 3° from the normal to the ab plane": "over 50", "at 14° from b": "over 50"}, "electron_density_of_states_mass_mₑ": 15, "effective_density_of_conduction_states_at_300_K_per_cm3": 1.5e+21, "conduction_bottom_at": "zone-boundary point k = (0, 0, 0.5)", "distance_to_the_next_conduction_band_of_its_spin_eV": 1.22, "distance_to_the_conduction_bottom_of_the_other_spin_eV": 1.19, "hole_mass_mₑ": 4.0, "hole_masses_by_direction_mₑ": {"at 5° from the normal to the ac plane": 1.9, "at 3° from a": 4.7, "normal to the ab plane": "over 50"}, "hole_density_of_states_mass_mₑ": 2.9, "effective_density_of_valence_states_at_300_K_per_cm3": 1.2e+20, "valence_top_at": "zone-boundary point k = (−0.5, 0.5, 0.5)", "distance_to_the_next_valence_band_of_its_spin_eV": 0.33, "distance_to_the_valence_top_of_the_other_spin_eV": 0.07}, "ground_state": {"method": "r²SCAN+rVV10", "program": "dft", "energy_above_hull_meV_per_atom": 213, "magnetic_order": "ferromagnetic", "kind_of_order_is_decided_in_this_method": false}, "notes_on_the_results": {"notes": ["Electrons, whose edge lies at the zone-boundary point k = (0, 0, 0.5): 240 mₑ at 16° from the normal to the bc plane, 1300 at 3° from the normal to the ab plane and 3300 at 14° from b, with a harmonic mean of 580. Their density-of-states mass, that of one band with both spins which would hold as many carriers as all their valleys do, is 15.0 mₑ. At the edge's own wavevector, the next band of its spin lies 1.22 eV higher. Among the states within 0.1 eV of the edge, that vertical distance is no smaller. The other spin's edge lies about 1.19 eV higher.", "Holes, whose edge lies at the zone-boundary point k = (−0.5, 0.5, 0.5): 1.91 mₑ at 5° from the normal to the ac plane, 4.65 at 3° from a and 150 normal to the ab plane, with a harmonic mean of 4.02. Their density-of-states mass, that of one band with both spins which would hold as many carriers as all their valleys do, is 2.90 mₑ. At the edge's own wavevector, the next band of its spin lies 0.69 eV lower. Among the states within 0.1 eV of the edge, that vertical distance falls to about 0.33 eV. The other spin's edge lies about 0.07 eV lower.", "The gap of these bands, 1.47 eV, is well under HSE06's, 3.12, but HSE06 can overstate the gaps of such compounds, so either may be the nearer.", "The remaining notes are on the crystal's structure and ground state.", "The magnetic order is undecided, since the lowest states are too close to rank with confidence."], "on_the_method": {"known_error": "We have no test on magnets or on crystals of molecules or on bands as narrow as its electrons' and holes', whose masses depend strongly on the functional, and whose real carriers often hop as small polarons."}}, "run_times": {"this_property": ["r²SCAN+rVV10 single point with band energies, 4 runs (55 atoms, 80 k-points, spin-polarised): from 31 s (bands at 55 k-points) to 2.4 min (bands at 293 k-points) on 16 vCPUs, summing to 6.1 min.", "BoltzTraP2, band interpolation and Boltzmann transport (55 atoms, 6 bands, 308 irreducible k-points): 3 s on 4 vCPUs (Intel Xeon).", "Together these used 97 vCPU-minutes."]}}